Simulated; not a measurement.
{"reaction": "Al(NMe2)2 → Al(NMe2) + NMe2", "what": "Loss of NMe2 from bis(dimethylamido)aluminium as a radical, in the gas", "ligands": {"NMe2": "dimethylamido"}, "about": "Each species is calculated as one uncharged molecule in vacuum, in its lowest form found, whatever its form in a real solid, liquid or vapour. Molecules are chosen to fill series, and some have never been made.", "series": ["Loss of NMe2 from M(NMe2)2 as a radical, in the gas", "Loss of X from AlX2 as a radical, in the gas", "Loss of NMe2 from Al(NMe2)ₙ as a radical, in the gas"], "method": {"program": "The DFT code, in Gaussian basis sets, with all electrons and scalar relativity (X2C).", "structures": "Shapes, conformers and spins were searched with the learned potential OrbMol-v2. The lowest few of each spin were then relaxed in PBE0-D3(BJ), which also gave the harmonic vibrations. That used x2c-TZVPPall on C and H, and the energies' basis on other atoms.", "energies": "Single points on those structures, each with a search for lower electronic states, in x2c-TZVPPall (quadruple zeta from K on) with added diffuse functions, and with no counterpoise correction. Open shells are unrestricted, and so is a singlet where that lowers it. Each species has the spin that is lowest in ωB97M-V, which is the main method. ωB97M(2) is a double hybrid.", "CCSD(T)": "On restricted Hartree–Fock orbitals, in x2c-TZVPPall, plus MP2's change on going to x2c-QZVPPall with added diffuse functions. Hf to Hg instead have cc-pwCVTZ-PP and cc-pwCVQZ-PP, with core potentials. The valence is correlated, with any shells just under it, and the rest is frozen. It isn't extrapolated to a complete basis.", "thermal_terms": "An ideal gas at 1 bar, of rigid rotors with PBE0-D3(BJ)'s unscaled harmonic vibrations. The entropy of modes under about 100 cm⁻¹ is damped by Grimme's formula. Only one conformer counts, so entropies and free energies of floppy molecules are rough. All the methods share these terms, and the spin–orbit shift.", "charges_and_bond_orders": "Intrinsic charges and spin populations come from the DFT code's own form of intrinsic atomic orbitals, and bond orders are Wiberg–Mayer indices in similar orbitals.", "spin_orbit_coupling": "Only degenerate radicals' first-order lowering is counted, from their PBE0 orbitals, or for a free atom from the DFT code's built-in PBE atom."}, "check_against_measurements": "This reaction counts as unchecked, as the check had too few cases like it. On 36 measured main-group bond enthalpies (nearly all to H, halogens or alkyls, and none of them to Ga or In), ωB97M-V is off by a mean of 10 kJ/mol (3.1%), and passes the marks that were set beforehand.", "check_of_the_search": "Of 139 random reactions that were searched again, with 2.5 times the effort and other random starts, 0 of 263 species and 2 of 32 saddles came out over 4 kJ/mol lower. The largest fall in a barrier was 41 kJ/mol (13%). The reaction enthalpies moved by a mean of 0.1 kJ/mol (0.04%). That leaves out 1 whose repeat hadn't ended.", "products_less_reactants": {"enthalpy_at_298_K_kJ_per_mol": {"ωB97M-V": 178.1, "PBE0-D3(BJ)": 195.1, "r²SCAN-D4": 203.0, "ωB97M(2)": 193.2, "CCSD(T)": 197.1}, "agreement": "The 5 values agree on its sign. They span 25 kJ/mol, or 14% of ωB97M-V's.", "its_parts_kJ_per_mol": {"ωB97M-V electronic energy": 190.5, "spin–orbit shift": 0.0, "PBE0-D3(BJ) zero-point energy": -14.7, "heating to 298 K": 2.2}, "PBE0-D3(BJ)_entropy_at_298_K_J_per_mol_K": 170, "ωB97M-V_Gibbs_energy_at_1_bar_kJ_per_mol": {"298 K": 127, "500 K": 92, "700 K": 57}, "D3(BJ)_dispersion's_part_of_PBE0's_value_kJ_per_mol": 8.6}, "the_broken_bond_in_PBE0-D3(BJ)": {"ligand": "NMe2", "distances_Å": {"Al–N": 1.789}, "bond_order": 0.92, "relaxed_force_constant_N_per_m": 346, "ligand's_intrinsic_charge_e": -0.38, "ligand's_Bader_charge_e": -0.81, "electronic_energy_to_part_the_unrelaxed_fragments_kJ_per_mol": 208, "their_relaxation_afterwards_kJ_per_mol": {"the rest": -1, "the ligand": -1}}, "ceilings_on_the_rate": {"method": "A rough ceiling, as no path was searched: the equilibrium constant, times the rate at which the two products would rejoin if every collision of hard spheres 5 Å across did so, and at most kT/h. A barrier to rejoining, a change of spin or the need to line up makes the real rate lower, perhaps by powers of ten. It's the forward rate alone, in the high-pressure limit, so a small molecule at a reactor's pressure can be far slower, and a surface far faster. The rates aren't checked against measurements, and an error of 10 kJ/mol changes one 8-fold at 300 °C. The methods share their entropies, whose error can be tenfold too, and isn't in the spread.", "200 °C": {"log10_of_the_rate_per_s": {"ωB97M-V": -0.8, "PBE0-D3(BJ)": -2.7, "r²SCAN-D4": -3.6, "ωB97M(2)": -2.5, "CCSD(T)": -2.9}, "spread_across_methods_in_powers_of_ten": 2.8, "in_ωB97M-V": {"set_by": "the products' parting", "ΔH_kJ_per_mol": 177, "log10_of_the_prefactor_of_exp(−ΔH/RT)_per_s": 18.7}}, "300 °C": {"log10_of_the_rate_per_s": {"ωB97M-V": 2.6, "PBE0-D3(BJ)": 1.0, "r²SCAN-D4": 0.3, "ωB97M(2)": 1.2, "CCSD(T)": 0.9}, "spread_across_methods_in_powers_of_ten": 2.3, "in_ωB97M-V": {"set_by": "the products' parting", "ΔH_kJ_per_mol": 176, "log10_of_the_prefactor_of_exp(−ΔH/RT)_per_s": 18.6}}, "400 °C": {"log10_of_the_rate_per_s": {"ωB97M-V": 5.0, "PBE0-D3(BJ)": 3.7, "r²SCAN-D4": 3.0, "ωB97M(2)": 3.8, "CCSD(T)": 3.5}, "spread_across_methods_in_powers_of_ten": 1.9, "in_ωB97M-V": {"set_by": "the products' parting", "ΔH_kJ_per_mol": 175, "log10_of_the_prefactor_of_exp(−ΔH/RT)_per_s": 18.5}}}, "species": [{"species": "Al(NMe2)2", "name": "bis(dimethylamido)aluminium", "formula": "C4H12AlN2", "spin": "doublet", "⟨S²⟩_in_ωB97M-V": 0.751, "starts_relaxed": {"by the learned potential": 32, "by DFT, until clearly higher": 1}, "in_PBE0-D3(BJ)": {"bonds_to_the_centre": [{"ligand": "NMe2", "count": 2, "distances_Å": {"Al–N": 1.789}, "bond_order": 0.92, "relaxed_force_constant_N_per_m": 346, "ligand's_intrinsic_charge_e": -0.38}], "angles_degrees": {"N–Al–N": [119]}, "centre's_charge_e": {"intrinsic": 0.76, "Bader": 1.62}, "centre's_intrinsic_spin_population": 0.88, "dipole_moment_D": 0.51, "highest_filled_level_eV": -5.34, "orbital_gap_eV": 3.35, "zero_point_energy_kJ_per_mol": 430.8, "entropy_at_298_K_J_per_mol_K": 413, "strongest_harmonic_infrared_bands_[cm⁻¹,km/mol]": [[1014, 258], [1224, 94], [1308, 84], [2974, 440], [3006, 191]], "atoms_Å": "Al 0.000 0.000 0.000; C 2.377 0.452 -1.540; N 0.941 0.337 -1.484; C 0.338 0.416 -2.792; H 2.821 0.311 -0.553; H 2.694 1.436 -1.914; H 2.813 -0.304 -2.208; H 0.728 -0.359 -3.467; H 0.528 1.388 -3.268; H -0.745 0.286 -2.729; C 1.670 1.468 1.812; N 0.688 0.434 1.593; C 0.233 -0.155 2.828; H 1.286 2.247 2.487; H 1.945 1.953 0.874; H 2.588 1.070 2.267; H 1.053 -0.650 3.368; H -0.194 0.598 3.506; H -0.538 -0.907 2.640"}}, {"species": "Al(NMe2)", "name": "(dimethylamido)aluminium", "formula": "C2H6AlN", "spin": "singlet", "spins_tried": ["singlet", "triplet"], "starts_relaxed": {"by the learned potential": 22, "by DFT, until clearly higher": 2}, "in_PBE0-D3(BJ)": {"bonds_to_the_centre": [{"ligand": "NMe2", "count": 1, "distances_Å": {"Al–N": 1.804}, "bond_order": 0.97, "relaxed_force_constant_N_per_m": 319, "ligand's_intrinsic_charge_e": -0.4}], "centre's_charge_e": {"intrinsic": 0.4, "Bader": 0.82}, "dipole_moment_D": 1.2, "highest_filled_level_eV": -6.14, "orbital_gap_eV": 4.86, "zero_point_energy_kJ_per_mol": 213.4, "entropy_at_298_K_J_per_mol_K": 304, "strongest_harmonic_infrared_bands_[cm⁻¹,km/mol]": [[620, 43], [991, 120], [2976, 187], [3014, 87], [3065, 58]], "atoms_Å": "Al 0.000 0.000 0.000; C 2.431 0.813 -1.279; N 1.032 0.486 -1.397; C 0.545 0.591 -2.750; H 3.060 0.149 -1.888; H 2.639 1.844 -1.597; H 2.764 0.718 -0.240; H -0.518 0.334 -2.799; H 1.078 -0.088 -3.431; H 0.656 1.608 -3.148"}}, {"species": "NMe2", "name": "dimethylaminyl radical", "formula": "C2H6N", "smiles": "C[N]C", "spin": "doublet", "⟨S²⟩_in_ωB97M-V": 0.754}], "run_times": ["search over shapes, conformers and spins, with the learned potential OrbMol-v2, 3 runs (9 to 19 atoms): 11 to 106 s each on 4 vCPUs (AMD EPYC).", "PBE0-D3(BJ) relaxations and vibrations, in the DFT code (19 atoms): 102 s on 8 vCPUs (AMD EPYC).", "single points in four functionals, with PBE0's charges and bond orders, in the DFT code (19 atoms): 70 s on 8 vCPUs (AMD EPYC).", "PBE0-D3(BJ) relaxations and vibrations, in the DFT code, 2 runs (9 to 10 atoms): 16 to 83 s each on 4 vCPUs (AMD EPYC).", "single points in four functionals, with PBE0's charges and bond orders, in the DFT code, 2 runs (9 to 10 atoms): 31 to 58 s each on 4 vCPUs (AMD EPYC).", "CCSD(T) in a triple-zeta basis, and MP2 in a quadruple-zeta one, in the DFT code (19 atoms): 989 s on 16 vCPUs (AMD EPYC).", "CCSD(T) in a triple-zeta basis, and MP2 in a quadruple-zeta one, in the DFT code, 2 runs (9 to 10 atoms): 24 to 28 s each on 8 vCPUs (AMD EPYC).", "PBE0-D3(BJ) single points of the two unrelaxed fragments, in the DFT code (10 atoms): 14 s on 4 vCPUs (AMD EPYC)."]}